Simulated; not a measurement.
{"material": "amorphous SiO₂/largely crystalline HfO₂ with an oxide layer of 50% Ba and 50% Ca", "family": "dipole layers between amorphous silica and largely crystalline hafnia", "design": {"dopant": "Ca", "codopant": "Ba", "share": 50}, "added_cations_1e14_per_cm2": {"Ba": 3.63, "Ca": 3.63}, "method": "Learned potentials made this structure. NEP89 quenched the two films, and PET-MAD relaxed them, and then, with every mass set to 25 u, melted the middle of the stack at 5000 K, held it at 3200 K for 4.5 ps, cooled it to 1400 K in 9 ps and then to 100 K, and relaxed it. r²SCAN at 500 eV (PAW, Γ point, dipole correction) then relaxed it for up to 12 steps, towards 0.12 eV/Å. Atoms tagged 0 stayed where the potentials put them, and those tagged 2 moved as one body. The undoped stacks' and crystalline oxides' values were calculated beforehand in the DFT code, with the same PAW files. A threshold shift is the vacuum step of a blank, which is the same stack with a layer of HfO₂, less this stack's.", "check_against_measurements": "This method missed its check: for six elements, differences between mean shifts were 0.32 V off, where 0.25 was allowed and predicting no change gives 0.44. That supports a large change's direction, and not its size. The other quantities are unchecked. No measured shift was compared for Ba. No measured shift was compared for Ca.", "limits": "There is no silicon channel, gate metal or fixed charge, and the layer was put at the interface by hand. The potentials have no explicit long-range electrostatics. PET-MAD's energies favour large dipoles more than r²SCAN's do, so it probably exaggerates differences between layers. The slab's free faces can set its gap. The melt's height is fixed by an assumed volume for each oxide, which the added thickness mostly repeats.", "note": "This is one small glass. Its step scatters from glass to glass by 0.6 to 1.2 V, depending on the layer, so only the mean of many is a prediction. A state's shares are as the DFT code divides it among the atoms, and another division would give other shares.", "zero_of_the_shifts": "The blank only adds HfO₂ to HfO₂, which should shift nothing, yet its vacuum step lies 0.26 ± 0.05 V from that of the stack with no layer, for an unknown cause. So the zero of these shifts is unsure by about that much, and those from the blank were mostly more negative than the measured ones.", "threshold_shift_of_all_cells_V": {"mean": -1.093, "standard_error": 0.077, "cells": 128, "mean_from_the_stack_with_no_layer": -0.828}, "r2SCAN": {"vacuum_step_hafnia_less_silica_eV": -0.487, "slab_gap_eV": 4.364, "highest_filled_state_shares": {"O": 0.95, "Si": 0.0, "Hf": 0.05, "Ba": 0.0, "Ca": 0.0}, "lowest_empty_state_shares": {"O": 0.63, "Si": 0.08, "Hf": 0.06, "Ba": 0.18, "Ca": 0.05}, "threshold_shift_V": -0.803, "largest_force_left_eV_per_angstrom": 0.507, "dopants": {"Ba": {"effective_coordination_number": 5.38, "oxygen_bond_angstrom": 2.718, "share_of_its_oxygens_on_Si": 0.56, "share_of_its_oxygens_on_Hf": 0.56}, "Ca": {"effective_coordination_number": 5.06, "oxygen_bond_angstrom": 2.295, "share_of_its_oxygens_on_Si": 0.29, "share_of_its_oxygens_on_Hf": 0.76}}, "Si_O_Si_bridges": 44, "oxygens_on_one_Si": 8, "O_O_bonds": 0}, "structure_from_the_learned_potentials": {"cell_angstrom": [10.5, 10.5, 29.0], "elements": "O Si O Si O O O Si Si Si Si O O O O O O O Si O O O O O O O O Si Si O O O Si Si Si Si O O O O O Si O Si Si O O Si O O O Si Si Si O O Si O O O O O O O O O O Si Si O O Si O O O Hf Hf O O O O Hf Hf O O Hf O O O Hf Hf O Hf O O O O O O Hf Hf Hf O Hf Hf O O O O O O O O O Hf Hf Hf O O O O Hf Hf O O O Hf O O Hf O Hf Hf O Hf O O O O Hf O O O O Ba O Ca O Ba Ba O Ca O Ba Ca O Ca O O O", "tags": "0001110010001000011100110010001011000011000011100001111111001111101111101221112211222212211111211122221112111111111222212222221111212121221222221111111111111111", "positions_angstrom": [[5.39, 8.342, 5.782], [2.246, 3.444, 5.866], [2.34, 6.485, 7.85], [3.684, 8.968, 10.81], [8.901, 5.718, 10.312], [6.77, 9.722, 13.034], [1.194, 2.421, 5.148], [0.856, 8.887, 6.364], [7.613, 4.842, 9.973], [4.861, 2.137, 6.48], [2.404, 6.354, 6.221], [0.125, 1.775, 7.473], [9.727, 9.135, 10.156], [1.341, 10.381, 5.927], [5.27, 7.155, 8.098], [6.27, 3.005, 6.492], [5.158, 4.375, 8.341], [3.866, 5.925, 11.89], [2.122, 1.01, 11.06], [3.009, 6.776, 14.18], [3.773, 2.955, 5.573], [7.704, 4.504, 8.376], [9.209, 0.044, 12.344], [6.168, 5.449, 10.505], [3.962, 6.274, 5.852], [1.108, 8.76, 7.962], [2.582, 8.147, 9.959], [6.443, 4.4, 7.345], [5.823, 9.786, 6.396], [7.312, 9.922, 5.807], [7.483, 10.411, 10.433], [1.628, 7.661, 5.626], [4.194, 7.024, 13.121], [6.532, 2.759, 11.451], [0.986, 2.712, 8.453], [5.941, 8.342, 8.953], [6.418, 5.698, 6.353], [5.719, 9.681, 8.024], [3.463, 0.082, 10.726], [7.815, 8.98, 15.208], [4.353, 1.982, 8.031], [0.433, 1.247, 5.97], [5.031, 0.62, 5.922], [8.786, 10.09, 6.359], [10.254, 9.439, 11.664], [5.178, 8.566, 10.333], [3.696, 8.447, 12.363], [1.553, 7.498, 8.863], [9.752, 8.802, 6.096], [9.444, 0.815, 5.508], [1.853, 4.984, 5.531], [4.806, 4.818, 11.244], [10.453, 5.118, 10.208], [6.552, 9.869, 14.697], [1.118, 10.265, 11.5], [2.214, 1.869, 12.395], [7.619, 0.148, 12.035], [3.821, 3.889, 10.303], [0.121, 3.906, 9.1], [8.699, 10.322, 7.975], [7.539, 8.174, 9.116], [5.786, 2.296, 10.094], [5.648, 6.738, 13.662], [0.622, 6.526, 9.717], [1.632, 1.798, 9.686], [2.088, 3.343, 7.465], [0.433, 4.654, 11.644], [8.393, 9.546, 9.362], [4.674, 3.068, 9.173], [7.851, 3.54, 10.942], [7.078, 1.625, 12.429], [5.295, 6.881, 6.496], [3.238, 8.318, 16.742], [7.76, 0.626, 23.848], [7.432, 9.376, 22.034], [1.902, 4.078, 18.261], [4.369, 9.852, 16.738], [0.892, 7.793, 20.138], [10.2, 0.631, 23.797], [4.903, 9.383, 21.838], [0.647, 7.913, 15.539], [0.172, 6.076, 16.241], [1.069, 4.126, 22.323], [2.509, 4.125, 23.85], [4.95, 7.631, 23.796], [8.905, 5.876, 23.423], [8.685, 3.929, 19.805], [7.76, 4.126, 23.852], [2.182, 2.376, 22.035], [9.891, 2.338, 19.805], [4.98, 9.265, 19.805], [5.743, 0.68, 20.14], [5.043, 5.889, 19.619], [0.695, 9.427, 17.99], [2.51, 0.625, 23.849], [10.387, 4.98, 17.934], [8.67, 9.476, 17.87], [2.907, 2.228, 18.962], [7.432, 2.378, 22.036], [3.654, 5.876, 23.424], [3.655, 9.375, 23.423], [6.319, 4.128, 22.324], [0.475, 2.342, 18.045], [9.75, 5.56, 19.767], [9.811, 9.318, 19.61], [2.182, 9.376, 22.035], [3.313, 9.931, 18.785], [3.725, 7.541, 19.723], [5.554, 6.139, 17.745], [0.83, 4.143, 20.204], [5.999, 4.154, 20.216], [0.846, 0.576, 20.113], [2.65, 4.061, 16.43], [5.872, 9.409, 17.98], [4.803, 2.606, 19.613], [1.068, 0.626, 22.324], [8.906, 2.377, 23.425], [10.2, 4.132, 23.793], [10.154, 2.383, 21.839], [6.21, 7.661, 20.182], [7.76, 7.626, 23.849], [1.069, 7.626, 22.321], [8.905, 9.376, 23.424], [2.509, 7.625, 23.847], [10.153, 9.386, 21.838], [10.153, 5.885, 21.838], [2.18, 8.001, 18.583], [3.608, 4.546, 19.273], [8.945, 7.397, 19.509], [9.672, 9.169, 16.153], [2.182, 5.875, 22.035], [1.78, 0.795, 18.199], [6.319, 7.626, 22.323], [8.777, 0.714, 19.717], [6.318, 0.626, 22.323], [1.934, 6.261, 17.671], [7.432, 5.876, 22.037], [10.2, 7.631, 23.794], [2.964, 0.747, 16.415], [3.654, 2.375, 23.425], [4.904, 2.382, 21.841], [4.95, 4.13, 23.796], [4.95, 0.628, 23.795], [4.903, 5.885, 21.84], [8.12, 6.816, 13.709], [5.516, 3.736, 12.294], [3.808, 6.194, 16.256], [5.055, 9.255, 14.943], [0.146, 2.648, 13.634], [4.64, 2.727, 15.563], [6.466, 0.749, 15.535], [1.18, 6.274, 12.942], [5.556, 2.281, 17.857], [2.077, 9.599, 14.272], [7.221, 0.771, 18.02], [10.472, 5.134, 14.535], [7.339, 7.561, 17.874], [8.921, 6.918, 16.363], [10.42, 8.157, 12.585], [10.407, 0.222, 15.28]]}, "structure_after_r2SCAN": {"cell_angstrom": [10.5, 10.5, 29.0], "elements": "O Si O Si O O O Si Si Si Si O O O O O O O Si O O O O O O O O Si Si O O O Si Si Si Si O O O O O Si O Si Si O O Si O O O Si Si Si O O Si O O O O O O O O O O Si Si O O Si O O O Hf Hf O O O O Hf Hf O O Hf O O O Hf Hf O Hf O O O O O O Hf Hf Hf O Hf Hf O O O O O O O O O Hf Hf Hf O O O O Hf Hf O O O Hf O O Hf O Hf Hf O Hf O O O O Hf O O O O Ba O Ca O Ba Ba O Ca O Ba Ca O Ca O O O", "tags": "0001110010001000011100110010001011000011000011100001111111001111101111101221112211222212211111211122221112111111111222212222221111212121221222221111111111111111", "positions_angstrom": [[5.39, 8.342, 5.782], [2.246, 3.444, 5.866], [2.34, 6.485, 7.85], [3.68, 8.982, 10.798], [8.914, 5.681, 10.342], [6.6, 9.702, 12.937], [1.194, 2.421, 5.148], [0.856, 8.887, 6.364], [7.614, 4.84, 9.978], [4.861, 2.137, 6.48], [2.404, 6.354, 6.221], [0.125, 1.775, 7.473], [9.733, 9.195, 10.127], [1.341, 10.381, 5.927], [5.27, 7.155, 8.098], [6.27, 3.005, 6.492], [5.158, 4.375, 8.341], [3.854, 5.956, 11.86], [2.134, 1.102, 11.078], [2.969, 6.888, 14.137], [3.773, 2.955, 5.573], [7.704, 4.504, 8.376], [9.076, -0.062, 12.359], [6.167, 5.479, 10.482], [3.962, 6.274, 5.852], [1.108, 8.76, 7.962], [2.559, 8.128, 9.995], [6.443, 4.4, 7.345], [5.823, 9.786, 6.396], [7.312, 9.922, 5.807], [7.433, 10.427, 10.385], [1.628, 7.661, 5.626], [4.185, 7.031, 13.097], [6.496, 2.755, 11.449], [0.986, 2.712, 8.453], [5.941, 8.342, 8.953], [6.418, 5.698, 6.353], [5.719, 9.681, 8.024], [3.406, 0.073, 10.71], [8.039, 9.734, 15.043], [4.353, 1.982, 8.031], [0.433, 1.247, 5.97], [5.031, 0.62, 5.922], [8.786, 10.09, 6.359], [10.23, 9.54, 11.638], [5.166, 8.568, 10.318], [3.749, 8.482, 12.356], [1.553, 7.498, 8.863], [9.752, 8.802, 6.096], [9.444, 0.815, 5.508], [1.853, 4.984, 5.531], [4.805, 4.849, 11.214], [10.471, 5.106, 10.217], [6.531, 10.035, 14.584], [1.012, 10.477, 11.499], [2.408, 1.89, 12.43], [7.527, 0.142, 11.992], [3.804, 3.931, 10.28], [0.121, 3.906, 9.1], [8.699, 10.322, 7.975], [7.539, 8.174, 9.118], [5.721, 2.279, 10.111], [5.592, 6.67, 13.734], [0.579, 6.544, 9.68], [1.691, 1.862, 9.679], [2.088, 3.343, 7.465], [0.563, 4.7, 11.618], [8.378, 9.56, 9.36], [4.652, 3.074, 9.174], [7.806, 3.51, 10.897], [7.011, 1.612, 12.418], [5.295, 6.881, 6.496], [3.274, 9.02, 16.501], [7.964, 1.248, 23.67], [7.636, 9.998, 21.857], [2.076, 4.689, 18.039], [4.56, 10.473, 16.57], [1.096, 8.378, 19.942], [10.405, 1.253, 23.619], [5.107, 10.005, 21.66], [0.813, 8.576, 15.438], [0.419, 6.725, 16.043], [1.274, 4.748, 22.146], [2.713, 4.747, 23.672], [5.154, 8.253, 23.619], [9.11, 6.499, 23.246], [8.91, 4.564, 19.604], [7.964, 4.748, 23.674], [2.387, 2.998, 21.858], [10.109, 2.968, 19.643], [5.113, 9.863, 19.64], [5.921, 1.294, 19.975], [5.247, 6.489, 19.444], [0.862, 10.033, 17.837], [2.714, 1.248, 23.672], [10.627, 5.683, 17.767], [8.842, 10.14, 17.759], [3.093, 2.83, 18.736], [7.636, 3.0, 21.858], [3.858, 6.498, 23.247], [3.859, 9.997, 23.245], [6.524, 4.75, 22.147], [0.619, 2.945, 17.849], [9.962, 6.204, 19.602], [10.028, 9.938, 19.477], [2.386, 9.998, 21.857], [3.493, 10.538, 18.561], [3.905, 8.131, 19.475], [5.856, 6.727, 17.606], [1.046, 4.748, 20.008], [6.189, 4.76, 20.036], [1.072, 1.209, 19.929], [2.488, 4.395, 16.117], [6.038, 10.043, 17.853], [4.969, 3.232, 19.433], [1.273, 1.249, 22.146], [9.11, 2.999, 23.247], [10.405, 4.754, 23.616], [10.359, 3.006, 21.662], [6.376, 8.283, 20.007], [7.965, 8.248, 23.671], [1.274, 8.249, 22.144], [9.109, 9.998, 23.246], [2.714, 8.247, 23.67], [10.358, 10.008, 21.66], [10.358, 6.507, 21.66], [2.356, 8.578, 18.337], [3.858, 5.124, 18.965], [9.135, 8.032, 19.381], [9.853, 9.819, 16.049], [2.386, 6.497, 21.857], [1.951, 1.404, 17.975], [6.524, 8.249, 22.146], [9.005, 1.329, 19.673], [6.523, 1.248, 22.145], [2.266, 6.817, 17.4], [7.637, 6.498, 21.86], [10.405, 8.254, 23.616], [3.111, 1.351, 16.192], [3.859, 2.998, 23.248], [5.109, 3.004, 21.663], [5.154, 4.753, 23.618], [5.155, 1.25, 23.618], [5.108, 6.507, 21.662], [8.211, 7.164, 13.794], [5.502, 3.776, 12.276], [4.284, 7.082, 16.019], [5.44, 9.016, 15.235], [0.944, 3.205, 14.283], [4.759, 3.364, 15.439], [5.898, 0.948, 15.119], [1.282, 6.481, 12.645], [5.779, 2.867, 17.692], [2.256, 10.05, 14.095], [7.389, 1.357, 18.15], [10.497, 5.742, 14.414], [7.535, 8.222, 17.765], [9.124, 7.554, 16.234], [10.483, 8.26, 12.522], [10.673, 0.868, 15.246]]}, "run_times": ["melt and quench of 2 cells with the learned potential PET-MAD, 64 runs (160 atoms): 1,966 to 6,242 s each on 4 vCPUs (AMD EPYC, Intel Xeon).", "r²SCAN relaxation, 128 runs (160 atoms): 118 to 1,112 s each on 16 vCPUs (AMD EPYC, Intel Xeon).", "HSE06 single point, 4 runs (160 atoms): 519 to 1,405 s each on 16 vCPUs (AMD EPYC, Intel Xeon)."]}